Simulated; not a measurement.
{"formula": "TiNi3Al2", "space_group": "P4/mmm", "property": "plasma frequency and Fermi velocity", "method": {"name": "r²SCAN", "program": "The DFT code and BoltzTraP2 26.3.1", "known_error": "In our tests on 28 metals, its plasma frequencies missed the measured ones by 13% in the median and were mostly too high, most of all in the magnets Fe and FeSn, at 1.7 and 2.6 times the measured."}, "notes": ["BoltzTraP2 interpolated the bands from 2208 irreducible k-points. The sums over the Fermi surface are at 300 K, without spin–orbit coupling. The plasma frequency is Drude's, unscreened. All electrons are taken to have one mean free path λ, which isn't calculated. Correlations that make electrons heavier are left out.", "These are the figures of the magnetic order that is given, and can change much with that order.", "The remaining notes are on the crystal's structure and ground state.", "r²SCAN can give a metal moments that are too large, or that the real one lacks, and can choose the wrong order."], "caution": "The crystal's structure or ground state is in some doubt; see the notes after the results.", "values": {"plasma_frequency_eV": 5.31, "rms_fermi_velocity_1e5_m_per_s": 4.63, "resistivity_times_mean_free_path_1e-16_ohm_m2": 8.55, "lowest_plasma_frequency_eV": 4.33, "highest_plasma_frequency_eV": 5.73, "resistivity_times_mean_free_path_along_best_axis_1e-16_ohm_m2": 7.06, "resistivity_times_mean_free_path_along_worst_axis_1e-16_ohm_m2": 14.9}, "structure": {"cell": {"a": 2.83, "c": 9.182}, "sites": [["Ti", "1a", 0, 0, 0], ["Ni", "1d", 0.5, 0.5, 0.5], ["Ni", "2h", 0.5, 0.5, 0.1872], ["Al", "2g", 0, 0, 0.3409]], "relaxed_in": "r²SCAN", "starting_structure": "a calculated one from the Alexandria database"}, "ground_state": {"method": "r²SCAN", "program": "dft", "energy_above_hull_meV_per_atom": 71, "magnetic_order": "antiferromagnetic", "kind_of_order_is_decided_in_this_method": false}, "notes_on_the_results": {"notes": ["The plasma frequency is 5.73 eV in the ab plane and 4.33 along c, with a root mean square of 5.31. On their own k-mesh, these sums have 0.62 states per eV and atom at the Fermi level.", "The resistivity times λ is 7.06 × 10⁻¹⁶ Ω m² in the ab plane and 14.9 along c, with a harmonic mean of 8.55.", "The remaining notes are on the crystal's structure and ground state.", "Another structure of this formula, one from Alexandria in space group P-3m1, lies 59 meV per atom below the crystal.", "The magnetic order is undecided, since the lowest states are too close to rank with confidence."]}, "run_times": {"this_property": ["r²SCAN single point with band energies, 14 runs (12 atoms, 648 k-points, spin-polarised): from 16 s (bands at 70 k-points) to 54 s (bands at 442 k-points) on 16 vCPUs, summing to 7.1 min.", "BoltzTraP2, band interpolation and Boltzmann transport, 5 runs (12 atoms, 18 bands): from 6 s (70 irreducible k-points) to 42 s (2,208 irreducible k-points) on 4 vCPUs (AMD EPYC), summing to 79 s.", "Together these used 2.0 vCPU-hours."]}}